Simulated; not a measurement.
{"formula": "C12H20N10O6Zn", "space_group": "P-1", "property": "electric field gradients and quadrupole couplings", "method": {"name": "r²SCAN+rVV10", "program": "dft", "known_error": "In our tests on 74 crystals, 83 quadrupole couplings of various elements lay typically 10% from the measured ones, and within 25% four times in five, though small ones can be far off."}, "notes": ["The gradients are for atoms at rest. Vzz is the tensor's principal value of largest size. A coupling is the size of eQVzz/h, for the isotope's tabulated quadrupole moment Q (Stone, IAEA, INDC(NDS)-0833, 2021). A site's number counts its element's sites in the structure's order.", "Our tests had no ²H, and no ¹⁴N in a molecule. Where water or a CH₃, NH₃ or NH₄ group turns, a measured coupling is an average, and can be far smaller.", "The remaining notes are on the crystal's structure and ground state.", "In a crystal of molecules, the gap in r²SCAN+rVV10 was typically 35 to 45% narrower than by G₀W₀ in our tests."], "caution": "Some of these results are doubtful; see the notes after them.", "values": {"sites": {"Zn": {"Vzz_1e21_V_per_m2": -4.1, "asymmetry": 0.19, "isotope": "67Zn", "quadrupole_coupling_size_MHz": 12.1, "highest_NQR_line_MHz": 3.6}, "C1": {"Vzz_1e21_V_per_m2": 3.12, "asymmetry": 0.78}, "C2": {"Vzz_1e21_V_per_m2": 3.1, "asymmetry": 0.78}, "C3": {"Vzz_1e21_V_per_m2": 2.87, "asymmetry": 0.16}, "C4": {"Vzz_1e21_V_per_m2": 2.92, "asymmetry": 0.13}, "C5": {"Vzz_1e21_V_per_m2": 3.25, "asymmetry": 0.47}, "C6": {"Vzz_1e21_V_per_m2": -1.42, "asymmetry": 0.73}, "O1": {"Vzz_1e21_V_per_m2": -13.7, "asymmetry": 0.61, "isotope": "17O", "quadrupole_coupling_size_MHz": 8.46, "highest_NQR_line_MHz": 2.39}, "O2": {"Vzz_1e21_V_per_m2": -13.7, "asymmetry": 0.7, "isotope": "17O", "quadrupole_coupling_size_MHz": 8.47, "highest_NQR_line_MHz": 2.35}, "O3": {"Vzz_1e21_V_per_m2": -11.6, "asymmetry": 0.81, "isotope": "17O", "quadrupole_coupling_size_MHz": 7.17, "highest_NQR_line_MHz": 1.95}, "N1": {"Vzz_1e21_V_per_m2": -6.93, "asymmetry": 0.16, "Vzz_axis": "at 59° to its shortest bond (to C)", "isotope": "14N", "quadrupole_coupling_size_MHz": 3.43, "highest_NQR_line_MHz": 2.71}, "N2": {"Vzz_1e21_V_per_m2": -7.83, "asymmetry": 0.48, "Vzz_axis": "at 64° to its shortest bond (to N)", "isotope": "14N", "quadrupole_coupling_size_MHz": 3.87, "highest_NQR_line_MHz": 3.37}, "N3": {"Vzz_1e21_V_per_m2": -8.32, "asymmetry": 0.57, "Vzz_axis": "at 54° to its shortest bond (to N)", "isotope": "14N", "quadrupole_coupling_size_MHz": 4.11, "highest_NQR_line_MHz": 3.67}, "N4": {"Vzz_1e21_V_per_m2": -7.72, "asymmetry": 0.48, "Vzz_axis": "at 65° to its shortest bond (to N)", "isotope": "14N", "quadrupole_coupling_size_MHz": 3.82, "highest_NQR_line_MHz": 3.32}, "N5": {"Vzz_1e21_V_per_m2": -8.16, "asymmetry": 0.6, "Vzz_axis": "at 54° to its shortest bond (to N)", "isotope": "14N", "quadrupole_coupling_size_MHz": 4.03, "highest_NQR_line_MHz": 3.63}, "H1": {"Vzz_1e21_V_per_m2": 2.83, "asymmetry": 0.07, "isotope": "2H", "quadrupole_coupling_size_MHz": 0.195, "highest_NQR_line_MHz": 0.15}, "H2": {"Vzz_1e21_V_per_m2": 2.84, "asymmetry": 0.07, "isotope": "2H", "quadrupole_coupling_size_MHz": 0.196, "highest_NQR_line_MHz": 0.15}, "H3": {"Vzz_1e21_V_per_m2": 3.12, "asymmetry": 0.11, "isotope": "2H", "quadrupole_coupling_size_MHz": 0.216, "highest_NQR_line_MHz": 0.168}, "H4": {"Vzz_1e21_V_per_m2": 2.81, "asymmetry": 0.07, "isotope": "2H", "quadrupole_coupling_size_MHz": 0.194, "highest_NQR_line_MHz": 0.149}, "H5": {"Vzz_1e21_V_per_m2": 2.87, "asymmetry": 0.06, "isotope": "2H", "quadrupole_coupling_size_MHz": 0.198, "highest_NQR_line_MHz": 0.152}, "H6": {"Vzz_1e21_V_per_m2": 3.37, "asymmetry": 0.12, "isotope": "2H", "quadrupole_coupling_size_MHz": 0.233, "highest_NQR_line_MHz": 0.182}, "H7": {"Vzz_1e21_V_per_m2": 3.15, "asymmetry": 0.14, "isotope": "2H", "quadrupole_coupling_size_MHz": 0.217, "highest_NQR_line_MHz": 0.171}, "H8": {"Vzz_1e21_V_per_m2": 3.15, "asymmetry": 0.13, "isotope": "2H", "quadrupole_coupling_size_MHz": 0.218, "highest_NQR_line_MHz": 0.17}, "H9": {"Vzz_1e21_V_per_m2": 3.0, "asymmetry": 0.13, "isotope": "2H", "quadrupole_coupling_size_MHz": 0.207, "highest_NQR_line_MHz": 0.162}, "H10": {"Vzz_1e21_V_per_m2": 2.89, "asymmetry": 0.14, "isotope": "2H", "quadrupole_coupling_size_MHz": 0.199, "highest_NQR_line_MHz": 0.157}}}, "structure": {"cell": {"a": 7.011, "b": 7.597, "c": 8.618, "alpha": 87.62, "beta": 88.69, "gamma": 81.66}, "sites": [["Zn", "1a", 0, 0, 0], ["C", "2i", 0.1348, 0.89, 0.6757], ["C", "2i", 0.1674, 0.6558, 0.8544], ["C", "2i", 0.1827, 0.7782, 0.5541], ["C", "2i", 0.2167, 0.5343, 0.7403], ["C", "2i", 0.2223, 0.5949, 0.5855], ["C", "2i", 0.2661, 0.4688, 0.4626], ["O", "2i", 0.164, 0.839, 0.1682], ["O", "2i", 0.2173, 0.1651, 0.975], ["O", "2i", 0.4856, 0.0986, 0.7495], ["N", "2i", 0.1244, 0.8312, 0.8239], ["N", "2i", 0.2366, 0.5046, 0.3106], ["N", "2i", 0.2932, 0.3516, 0.2424], ["N", "2i", 0.3392, 0.2973, 0.4879], ["N", "2i", 0.3547, 0.2285, 0.3485], ["H", "2i", 0.1021, 0.0327, 0.6552], ["H", "2i", 0.1584, 0.6115, 0.9751], ["H", "2i", 0.1658, 0.7151, 0.2083], ["H", "2i", 0.1895, 0.8336, 0.4368], ["H", "2i", 0.2428, 0.394, 0.7724], ["H", "2i", 0.255, 0.2362, 0.0585], ["H", "2i", 0.2957, 0.8634, 0.1869], ["H", "2i", 0.3272, 0.1325, 0.9034], ["H", "2i", 0.436, 0.1706, 0.6566], ["H", "2i", 0.4674, 0.0218, 0.2888]], "relaxed_in": "r²SCAN+rVV10", "starting_structure": "a measured one from the Crystallography Open Database"}, "ground_state": {"method": "r²SCAN+rVV10", "program": "dft", "energy_above_hull_meV_per_atom": 194, "magnetic_order": "none"}, "notes_on_the_results": {"notes": ["By Löwdin's projections, N2's p orbital along the axis of Vzz holds 1.51 electrons, and the two across it 1.14 each on average; N3's p orbital along the axis of Vzz holds 1.46 electrons, and the two across it 1.08 each on average; N5's p orbital along the axis of Vzz holds 1.45 electrons, and the two across it 1.09 each on average. These counts move charge from anions to cations, so they compare only between sites with like neighbours, and to about 0.03 electron. In our tests such counts followed large changes of a gradient, but not always those of about 10%.", "Where the asymmetry is near 1, Vzz's sign and axis say little."]}, "run_times": {"this_property": ["r²SCAN+rVV10 single point with electric field gradients (49 atoms, 90 k-points): 21 s on 16 vCPUs (Intel Xeon).", "r²SCAN+rVV10 single point (49 atoms, 90 k-points): 28 s on 16 vCPUs (Intel Xeon).", "Together these used 13 vCPU-minutes."]}}